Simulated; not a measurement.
{"formula": "YPO4", "space_group": "P2_1/c", "property": "Seebeck coefficient against doping and temperature", "of": {"carriers": "electrons"}, "method": {"name": "Boltzmann equation at a constant relaxation time, on HSE06's bands with spin–orbit coupling, as our own script fitted them to its levels and r²SCAN's", "program": "The DFT code and BoltzTraP2 26.3.1", "known_error": "In our only tests with gaps over 1 eV in r²SCAN, on three oxides and TiCoSb, whose gaps reach 2.2 eV, it fell short of all 14 measured coefficients, typically by a third."}, "notes": ["BoltzTraP2 interpolated the bands from 216 k-points that symmetry leaves distinct, and misses further points near the edges by about 2 meV.", "Each mass is that of one parabolic band with as many electrons and the same conductivity or Seebeck coefficient.", "The values without an axis are for grains of all orientations side by side. In so low a symmetry the axes are the conductivity's principal ones, which are found anew at each doping and temperature.", "While one sign of carrier conducts, the coefficient depends on how the relaxation time changes with energy, and not on its length. The second set of values has scattering in proportion to the density of states, which in doped crystals missed measurements by more, nearly always falling short, and sometimes had the wrong sign.", "Doping only moves the Fermi level in the static crystal's bands, which is crude at 10²¹ per cm³. Phonon drag and polarons are left out, and whether the crystal can be so doped or so heated isn't calculated.", "The remaining notes are on the crystal's structure and ground state.", "The gap in r²SCAN is typically 20 to 30% too narrow, by our tests."], "caution": "Some of these results are doubtful; see the notes after them.", "values": {"net_doping_per_cm3": [1e+18, 1e+19, 1e+20, 1e+21], "seebeck_coefficient_microvolt_per_K": {"300 K": [-580, -384, -204, -85], "600 K": [-711, -513, -319, -152], "900 K": [-776, -578, -381, -194]}, "seebeck_coefficient_with_scattering_by_density_of_states_microvolt_per_K": {"300 K": [-494, -298, -119, -5], "600 K": [-609, -411, -218, -53], "900 K": [-682, -484, -288, -105]}, "seebeck_coefficient_by_axis_microvolt_per_K": {"best conducting": {"300 K": [-588, -392, -210, -84], "600 K": [-712, -514, -319, -148], "900 K": [-771, -573, -376, -187]}, "second": {"300 K": [-582, -386, -208, -88], "600 K": [-718, -520, -327, -159], "900 K": [-786, -588, -392, -206]}, "third": {"300 K": [-542, -345, -161, -88], "600 K": [-692, -494, -305, -166], "900 K": [-785, -587, -391, -216]}}, "conductivity_over_relaxation_time_1e18_per_ohm_m_s": {"300 K": [0.018, 0.18, 1.7, 12], "600 K": [0.012, 0.12, 1.1, 8.8], "900 K": [0.0078, 0.078, 0.76, 6.5]}, "conductivity_over_relaxation_time_by_axis_1e18_per_ohm_m_s": {"best conducting": {"300 K": [0.037, 0.37, 3.5, 26], "600 K": [0.025, 0.25, 2.4, 19], "900 K": [0.016, 0.16, 1.6, 14]}, "second": {"300 K": [0.0099, 0.098, 0.93, 6.9], "600 K": [0.0067, 0.066, 0.65, 5.2], "900 K": [0.0046, 0.046, 0.46, 4.0]}, "third": {"300 K": [0.0074, 0.073, 0.62, 2.5], "600 K": [0.0036, 0.036, 0.34, 2.4], "900 K": [0.0024, 0.024, 0.23, 2.0]}}, "fermi_level_above_the_conduction_band_bottom_eV": {"300 K": [-0.1, -0.04, 0.02, 0.13], "600 K": [-0.29, -0.17, -0.05, 0.09], "900 K": [-0.52, -0.34, -0.16, 0.04]}, "conductivity_mass_in_electron_masses": {"300 K": [1.6, 1.6, 1.7, 2.4], "600 K": [2.4, 2.4, 2.5, 3.2], "900 K": [3.6, 3.6, 3.7, 4.3]}, "seebeck_mass_in_electron_masses": {"300 K": [2.0, 2.0, 2.1, 3.0], "600 K": [2.7, 2.7, 2.8, 3.1], "900 K": [3.0, 3.0, 3.0, 3.0]}, "highest_power_factor_over_relaxation_time_1e10_W_per_m_K2_s": {"300 K": 8.9, "600 K": 20, "900 K": 25}, "doping_at_that_power_factor_per_cm3": {"300 K": 5e+20, "600 K": 9e+20, "900 K": 1e+21}, "seebeck_coefficient_at_that_power_factor_microvolt_per_K": {"300 K": -112, "600 K": -159, "900 K": -194}, "gap_of_these_bands_eV": 7.62}, "structure": {"cell": {"a": 6.292, "b": 6.777, "c": 7.912, "beta": 126.18}, "sites": [["Y", "4e", 0.1887, 0.1522, 0.2816], ["P", "4e", 0.311, 0.6603, 0.1981], ["O", "4e", 0.1208, 0.6616, 0.6144], ["O", "4e", 0.1807, -0.0014, 0.7475], ["O", "4e", 0.3447, 0.5993, 0.028], ["O", "4e", 0.4054, 0.2085, 0.1178]], "relaxed_in": "r²SCAN", "starting_structure": "a calculated one from the Materials Cloud three-dimensional crystals database, as copied in the data set Massive Atomic Diversity"}, "ground_state": {"method": "r²SCAN", "program": "dft", "energy_above_hull_meV_per_atom": 38, "magnetic_order": "none"}, "notes_on_the_results": {"notes": ["The bands are r²SCAN's, corrected by a fit to HSE06's own levels at 39 k-points. Near the edges the fit misses a point that is left out of it by about 3 meV, on average.", "The bands have a gap of 7.62 eV, against a gap of 6.40 eV in r²SCAN with spin–orbit coupling.", "Within 0.3 eV of their bottom, the conduction bands have minima at Γ (one valley) and at the zone-boundary point k = (0, 0.5, 0) (one valley, 0.10 eV higher). Here k is in the reciprocal axes of the conventional cell. Valleys with a barrier of under 15 meV between them count as one.", "The highest power factor is sought among the dopings of 10¹⁷ to 10²¹ per cm³ that give the coefficient the carriers' own sign, and leave the Fermi level within 0.5 eV of the gap. At 900 K it is still rising at one of those limits.", "The remaining notes are on the crystal's structure and ground state.", "The crystal lies 38 meV per atom above another structure of this formula, a measured one (COD 1530427) in space group I4_1/amd."]}, "run_times": {"this_property": ["r²SCAN+SOC single point with band energies, 6 runs (24 atoms, 36 k-points): from 16 s (bands at 9 k-points) to 68 s (bands at 81 k-points) on 16 vCPUs (AMD EPYC), summing to 3.7 min.", "Gaussian-process model of a hybrid's correction to the bands, 3 runs: 1 to 3 s each on 4 vCPUs (Intel Xeon), summing to 6 s.", "HSE06+SOC single point with band energies, 3 runs (24 atoms, 20 k-points, light settings): from 53 s (bands at 12 k-points) to 74 s (bands at 9 k-points) on 32 vCPUs (AMD EPYC), summing to 3.3 min.", "BoltzTraP2, band interpolation and Boltzmann transport (24 atoms, 22 bands, 216 irreducible k-points): 6 s on 4 vCPUs (Intel Xeon).", "BoltzTraP2, band interpolation and search for valleys (24 atoms, 22 bands, 216 irreducible k-points): 3 s on 4 vCPUs (Intel Xeon).", "Together these used 2.8 vCPU-hours."]}}